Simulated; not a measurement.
{"formula": "Cu2Fe3Nb(PO4)6", "space_group": "P1", "property": "magnetic ground state among collinear orders", "method": {"name": "r²SCAN+U (U = 2.5 eV on Fe)", "program": "dft", "known_error": "On oxides and halides with a U in our tests, it told rightly whether a magnet has a net moment or is an antiferromagnet in 158 of 184, missed measured ordered moments by 0.3 μB on average, and gave an order to 10 of 11 that really have none. Its competing phases and elements may have used any of our builds. Put on one zero, their energies agreed within 0.13 meV per atom in nine of ten, but about one magnetic run in fifty ended in another state."}, "notes": ["The moments are spins alone, and a site's is that within a sphere whose radius is about 0.4 of its atom's shortest bond.", "A label such as Cu1 counts that element's sites, in the structure's order.", "r²SCAN binds monovalent Cu in oxides too weakly against divalent Cu and the metal, by about 0.1 eV for each Cu atom in our test against measurement. So it makes Cu₂O unstable against CuO and Cu, though the real one is stable."], "caution": "Some of these results are doubtful; see the notes after them.", "structure": {"cell": {"a": 8.337, "b": 8.358, "c": 8.605, "alpha": 117.89, "beta": 92.36, "gamma": 118.27}, "sites": [["Cu", "1a", 0, 0, 0], ["Cu", "1a", 0.491, 0.9819, 0.4861], ["Fe", "1a", 0.3526, 0.272, 0.6379], ["Fe", "1a", 0.6338, 0.6924, 0.3368], ["Fe", "1a", 0.85, 0.2753, 0.1381], ["Nb", "1a", 0.1342, 0.6944, 0.8394], ["P", "1a", 0.0377, 0.7768, 0.2403], ["P", "1a", 0.2522, 0.5033, 0.4503], ["P", "1a", 0.4405, 0.2014, 0.9569], ["P", "1a", 0.5585, 0.7706, 0.0228], ["P", "1a", 0.7302, 0.4488, 0.5116], ["P", "1a", 0.947, 0.1777, 0.7348], ["O", "1a", 0.0073, 0.4159, 0.806], ["O", "1a", 0.0582, 0.8174, 0.0766], ["O", "1a", 0.0945, 0.326, 0.2604], ["O", "1a", 0.1035, 0.1538, 0.6692], ["O", "1a", 0.1788, 0.616, 0.6047], ["O", "1a", 0.2323, 0.0104, 0.9278], ["O", "1a", 0.234, 0.9452, 0.4008], ["O", "1a", 0.3234, 0.4002, 0.5121], ["O", "1a", 0.3867, 0.7818, 0.9569], ["O", "1a", 0.4117, 0.692, 0.4416], ["O", "1a", 0.4319, 0.1615, 0.7642], ["O", "1a", 0.4608, 0.408, 0.104], ["O", "1a", 0.5241, 0.5574, 0.873], ["O", "1a", 0.5539, 0.8062, 0.2122], ["O", "1a", 0.5709, 0.2729, 0.5341], ["O", "1a", 0.5936, 0.174, 0.0173], ["O", "1a", 0.6698, 0.5704, 0.4666], ["O", "1a", 0.7515, 0.0237, 0.5767], ["O", "1a", 0.7544, 0.9562, 0.0458], ["O", "1a", 0.8079, 0.3406, 0.3732], ["O", "1a", 0.8793, 0.8047, 0.2975], ["O", "1a", 0.8893, 0.6255, 0.7103], ["O", "1a", 0.9346, 0.15, 0.8994], ["O", "1a", 0.9908, 0.5504, 0.1637]], "relaxed_in": "r²SCAN+U (U = 2.5 eV on Fe)", "starting_structure": "a calculated one from the Materials Project"}, "values": {"magnetic_order": "ferrimagnetic", "kind_of_order_is_decided_in_this_method": true, "net_moment_μB_per_formula_unit": 5.0, "magnetisation_T": 0.13, "site_moments_μB": {"Cu1": 0.72, "Cu2": -0.73, "Fe3": -3.99, "Fe2": 4.01, "Fe1": 4.01, "O8": 0.07, "O4": 0.07, "O13": 0.07, "O20": -0.08, "O24": -0.07, "O16": -0.07, "O2": 0.04, "O6": 0.05, "O14": 0.07, "O21": 0.07, "O12": 0.08, "O17": 0.07, "O3": -0.05, "O11": 0.07}, "list_of_orders_from_another_structure_or_filling": [{"order": "the ground state's order (spins opposed in all of the Cu1–Fe3 pairs at 2.93 Å, all of the Cu2–Fe1 pairs at 2.95 Å, all of the Fe2–Fe3 pairs at 4.35 Å and none of the Cu1–Fe1 pairs at 4.96 Å)", "energy_meV_per_magnetic_atom": -14.6}, {"order": "spins opposed in none of the Cu1–Fe3 pairs at 2.93 Å, all of the Cu2–Fe1 pairs at 2.95 Å, all of the Fe2–Fe3 pairs at 4.35 Å and all of the Cu1–Fe1 pairs at 4.96 Å", "energy_meV_per_magnetic_atom": -13.9}, {"order": "spins opposed in all of the Cu1–Fe3 pairs at 2.93 Å, all of the Cu2–Fe1 pairs at 2.95 Å, all of the Fe2–Fe3 pairs at 4.35 Å and half of the Cu1–Fe1 pairs at 4.96 Å", "energy_meV_per_magnetic_atom": -12.7}, {"order": "Cu opposed to Fe (spins opposed in all of the Cu1–Fe3 pairs at 2.93 Å, all of the Cu2–Fe1 pairs at 2.95 Å, none of the Fe2–Fe3 pairs at 4.35 Å and all of the Cu1–Fe1 pairs at 4.96 Å)", "energy_meV_per_magnetic_atom": -8.4}, {"order": "parallel spins", "energy_meV_per_magnetic_atom": 0}]}, "ground_state": {"method": "r²SCAN+U", "program": "dft", "energy_above_hull_meV_per_atom": 42}, "notes_on_the_results": {"notes": ["By their coarse meshes of k-points, the list's energies can be several meV off.", "The runs in the list of orders had another structure, spin state or filling of the orbitals than the ground state, so their energies don't measure the coupling of its spins.", "The crystal's relaxation began in space group R3 with 36 atoms in the primitive cell, and didn't keep that symmetry.", "Spins are opposed in all of the Cu1–Fe3 pairs at 2.93 Å and in all of the Cu2–Fe1 pairs at 2.95 Å.", "This is the lowest state found from 59 collinear starts. The list's distances and energies, per Cu or Fe atom, are from rougher runs with fewer k-points, on one structure close to the final one. With the two compared states relaxed and with the full k-points, this state lies 14.4 meV per Cu or Fe atom below parallel spins. The list leaves out further states, from −10.6 up.", "The starting structure's symmetry leaves electrons in a partly filled degenerate level, so strains that split it were tried too, and led to this state.", "Parallel spins gain 109 meV per Cu or Fe atom on leaving the crystal's symmetry, under which the electrons share a degenerate level's orbitals equally. That comes from filling some of those orbitals rather than others, together with the distortion, and mostly from the filling if the atoms hardly move. The comparison of the orders allows for it.", "The crystal has moments on Cu, which has no U, and in our tests on such compounds the gap in r²SCAN+U was typically a third of HSE06's."]}}